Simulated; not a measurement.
{"series": "Substitutes for Ga, and its vacancy, at the Lomer edge dislocation (As core) in GaAs", "what_changes": "the defect", "about": "These values are gathered from the members' own records, and the series may have further members that aren't given here. A pair of members is compared in the methods that have both. The methods disagree on it if two put it in opposite orders, each by more than any stated margin, and it's otherwise too close to tell if one is within that margin. Signs are counted likewise. A percentage is null where the mean size is within the margin. Agreement between methods doesn't show that they're right.", "quantities": [{"quantity": "the binding energy at the best place found, with the Fermi level at mid-gap unless a note says otherwise, in eV (positive for attraction)", "methods_and_checks": ["Plane-wave PAW DFT, on periodic arrays of dislocations 1 to 4 nm apart. r²SCAN relaxed the structures, and the other methods are single points. This kind of calculation missed its small check against measurements. In Si, r²SCAN binds neutral O 44% and neutral B 90% more strongly than measured, and neutral Au 53% more weakly, though measurements average over sites. A weaker check of sites, mostly against images of nitride alloys, passed with 9 of 10: in eight cases in GaN, AlN and diamond (four from one experiment) r²SCAN puts the solute on the observed side of the core, as its size alone would, and in GaN it picks the dislocation that gathers more Al, but not the one that gathers more Mg. Binding energies in other hosts, and the charge levels, are unchecked."], "members": [{"member": "vacancy", "note": "Its charge is −1 at the core and −2 in the perfect crystal. Its Fermi level is 47% of the way up the gap. In r²SCAN the clean cell would itself take up charge at that Fermi level, so the neutral line isn't the true reference there. Its record lists other doubts.", "r²SCAN": 1.76, "HSE06": 2.0, "dielectric-dependent r²SCAN hybrid": 1.84}, {"member": "Be", "note": "Its charge is −1 at the core and −1 in the perfect crystal. Its Fermi level is 47% of the way up the gap. In r²SCAN the clean cell would itself take up charge at that Fermi level, so the neutral line isn't the true reference there. Its record lists other doubts."}, {"member": "B", "note": "Its Fermi level is 47% of the way up the gap. In r²SCAN the clean cell would itself take up charge at that Fermi level, so the neutral line isn't the true reference there. Its record lists other doubts.", "r²SCAN": 0.97, "HSE06": 1.02, "dielectric-dependent r²SCAN hybrid": 1.0}, {"member": "C", "note": "Its charge is +1 at the core and +1 in the perfect crystal. Its Fermi level is 47% of the way up the gap. The guest has left its site and is bonded to Ga, as when it changes places with a neighbour, both at the core and in the perfect crystal. In r²SCAN the clean cell would itself take up charge at that Fermi level, so the neutral line isn't the true reference there. Its record lists other doubts.", "r²SCAN": 1.52, "HSE06": 1.6, "dielectric-dependent r²SCAN hybrid": 1.58}, {"member": "Mg", "note": "Its charge is −1 at the core and −1 in the perfect crystal. Its Fermi level is 47% of the way up the gap. In r²SCAN the clean cell would itself take up charge at that Fermi level, so the neutral line isn't the true reference there. Its record lists other doubts.", "r²SCAN": 1.23, "dielectric-dependent r²SCAN hybrid": 1.28}, {"member": "Al", "note": "Its Fermi level is 47% of the way up the gap. In r²SCAN the clean cell would itself take up charge at that Fermi level, so the neutral line isn't the true reference there. Its record lists other doubts.", "r²SCAN": 0.01, "HSE06": 0.01, "dielectric-dependent r²SCAN hybrid": 0.01}, {"member": "Si", "note": "Its charge is +1 at the core and +1 in the perfect crystal. Its Fermi level is 47% of the way up the gap. In r²SCAN the clean cell would itself take up charge at that Fermi level, so the neutral line isn't the true reference there. Its record lists other doubts.", "r²SCAN": 0.23, "HSE06": 0.25, "dielectric-dependent r²SCAN hybrid": 0.22}, {"member": "P", "note": "Its charge is 0 at the core and +1 in the perfect crystal. Its Fermi level is 47% of the way up the gap. The guest has left its site and is bonded to Ga, as when it changes places with a neighbour, both at the core and in the perfect crystal. In r²SCAN the clean cell would itself take up charge at that Fermi level, so the neutral line isn't the true reference there. Its record lists other doubts.", "r²SCAN": 0.86, "HSE06": 0.8, "dielectric-dependent r²SCAN hybrid": 0.88}, {"member": "Ti", "note": "Its charge is −1 at the core and 0 in the perfect crystal. Its Fermi level is 47% of the way up the gap. In r²SCAN the clean cell would itself take up charge at that Fermi level, so the neutral line isn't the true reference there. Its record lists other doubts."}, {"member": "Cr", "note": "Its charge is −1 at the core and −1 in the perfect crystal. Its Fermi level is 47% of the way up the gap. In r²SCAN the clean cell would itself take up charge at that Fermi level, so the neutral line isn't the true reference there. Its record lists other doubts.", "r²SCAN": 1.18, "HSE06": 1.26, "dielectric-dependent r²SCAN hybrid": 1.27}, {"member": "Mn", "note": "Its charge is −1 at the core and −1 in the perfect crystal. Its Fermi level is 47% of the way up the gap. In r²SCAN the clean cell would itself take up charge at that Fermi level, so the neutral line isn't the true reference there. Its record lists other doubts.", "r²SCAN": 1.03, "HSE06": 1.13, "dielectric-dependent r²SCAN hybrid": 1.12}, {"member": "Fe", "note": "Its charge is −1 at the core and −1 in the perfect crystal. Its Fermi level is 47% of the way up the gap. In r²SCAN the clean cell would itself take up charge at that Fermi level, so the neutral line isn't the true reference there. Its record lists other doubts.", "HSE06": 0.92, "dielectric-dependent r²SCAN hybrid": 0.87}, {"member": "Ni", "note": "Its charge is −1 at the core and −1 in the perfect crystal. Its Fermi level is 47% of the way up the gap. In r²SCAN the clean cell would itself take up charge at that Fermi level, so the neutral line isn't the true reference there. Its record lists other doubts.", "HSE06": 0.8}, {"member": "Cu", "note": "Its charge is −2 at the core and −2 in the perfect crystal. Its Fermi level is 47% of the way up the gap. In r²SCAN the clean cell would itself take up charge at that Fermi level, so the neutral line isn't the true reference there. Its record lists other doubts."}, {"member": "Zn", "note": "Its charge is −1 at the core and −1 in the perfect crystal. Its Fermi level is 47% of the way up the gap. In r²SCAN the clean cell would itself take up charge at that Fermi level, so the neutral line isn't the true reference there. Its record lists other doubts."}, {"member": "Ge", "note": "Its charge is +1 at the core and +1 in the perfect crystal. Its Fermi level is 47% of the way up the gap. In r²SCAN the clean cell would itself take up charge at that Fermi level, so the neutral line isn't the true reference there. Its record lists other doubts.", "r²SCAN": 0.03, "HSE06": 0.05, "dielectric-dependent r²SCAN hybrid": 0.03}, {"member": "As", "note": "Its charge is 0 at the core and +1 in the perfect crystal. Its Fermi level is 47% of the way up the gap. In r²SCAN the clean cell would itself take up charge at that Fermi level, so the neutral line isn't the true reference there. Its record lists other doubts.", "r²SCAN": 0.9}, {"member": "Cd", "note": "Its charge is −1 at the core and −1 in the perfect crystal. Its Fermi level is 47% of the way up the gap. In r²SCAN the clean cell would itself take up charge at that Fermi level, so the neutral line isn't the true reference there. Its record lists other doubts.", "r²SCAN": 1.3, "dielectric-dependent r²SCAN hybrid": 1.35}, {"member": "Sn", "note": "Its charge is +1 at the core and +1 in the perfect crystal. Its Fermi level is 47% of the way up the gap. In r²SCAN the clean cell would itself take up charge at that Fermi level, so the neutral line isn't the true reference there. Its record lists other doubts.", "r²SCAN": 0.04, "HSE06": 0.03, "dielectric-dependent r²SCAN hybrid": 0.03}, {"member": "Au", "note": "Its charge is −2 at the core and −1 in the perfect crystal. Its Fermi level is 47% of the way up the gap. In r²SCAN the clean cell would itself take up charge at that Fermi level, so the neutral line isn't the true reference there. Its record lists other doubts.", "r²SCAN": 1.65, "HSE06": 1.75, "dielectric-dependent r²SCAN hybrid": 1.73}]}]}